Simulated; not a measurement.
{"formula": "Mg4Rh3Cu", "space_group": "I4/mmm", "property": "plasma frequency and Fermi velocity", "method": {"name": "r²SCAN", "program": "The DFT code and BoltzTraP2 26.3.1", "known_error": "In our tests on 28 metals, its plasma frequencies missed the measured ones by 13% in the median and were mostly too high, most of all in the magnets Fe and FeSn, at 1.7 and 2.6 times the measured."}, "notes": ["BoltzTraP2 interpolated the bands from 161 irreducible k-points. The sums over the Fermi surface are at 300 K, without spin–orbit coupling. The plasma frequency is Drude's, unscreened. All electrons are taken to have one mean free path λ, which isn't calculated. Correlations that make electrons heavier are left out."], "structure": {"cell": {"a": 4.377, "c": 12.322}, "sites": [["Mg", "8g", 0, 0.5, 0.1276], ["Rh", "2a", 0, 0, 0], ["Rh", "4e", 0, 0, 0.2508], ["Cu", "2b", 0, 0, 0.5]], "relaxed_in": "r²SCAN", "starting_structure": "a calculated one from the Alexandria database"}, "values": {"plasma_frequency_eV": 5.35, "rms_fermi_velocity_1e5_m_per_s": 7.41, "resistivity_times_mean_free_path_1e-16_ohm_m2": 13.7, "lowest_plasma_frequency_eV": 4.99, "highest_plasma_frequency_eV": 5.52, "resistivity_times_mean_free_path_along_best_axis_1e-16_ohm_m2": 12.7, "resistivity_times_mean_free_path_along_worst_axis_1e-16_ohm_m2": 16.3}, "ground_state": {"method": "r²SCAN", "program": "dft", "energy_above_hull_meV_per_atom": 2, "magnetic_order": "none"}, "notes_on_the_results": {"notes": ["The plasma frequency is 5.52 eV in the ab plane and 4.99 along c, with a root mean square of 5.35. On their own k-mesh, these sums have 0.29 states per eV and atom at the Fermi level.", "The resistivity times λ is 12.7 × 10⁻¹⁶ Ω m² in the ab plane and 16.3 along c, with a harmonic mean of 13.7."]}, "run_times": {"this_property": ["r²SCAN single point with band energies, 2 runs (8 atoms, 400 k-points): 20 s (bands at 87 k-points) and 21 s (bands at 161 k-points) on 4 vCPUs (AMD EPYC).", "r²SCAN single point with band energies (8 atoms, 400 k-points, bands at 320 k-points): 11 s on 16 vCPUs (AMD EPYC).", "BoltzTraP2, band interpolation and Boltzmann transport, 2 runs (8 atoms, 7 bands): 14 s (87 irreducible k-points) and 17 s (161 irreducible k-points) on 4 vCPUs (AMD EPYC).", "Together these used 7.7 vCPU-minutes."]}}